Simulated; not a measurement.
{"formula": "Mo5NiIr4", "space_group": "P4/mmm", "property": "Mössbauer parameters", "of": {"nucleus": "193Ir"}, "method": {"name": "r²SCAN", "program": "dft", "known_error": "These runs use the DFT code's usual PAW data, as the ground state did."}, "notes": ["The hyperfine field rests on the calculated magnetic order, leaves out its orbital and dipolar parts, which can be as large, and isn't given as a value. It has hardly been tested at this nucleus, and may be several times off.", "Spin–orbit coupling is left out, which can move the gradients at and beside Ir. In our tests it moved some heavy elements' by next to nothing, and Bi's in Bi₂Se₃ by over half.", "The gradients are those of the magnetic state, whose order, uneven filling of the orbitals or slight distortion can give a site a gradient or an asymmetry that the structure's symmetry forbids."], "caution": "Some of these results are doubtful; see the notes after them.", "structure": {"cell": {"a": 2.735, "c": 19.29}, "sites": [["Mo", "1a", 0, 0, 0], ["Mo", "2g", 0, 0, 0.203], ["Mo", "2g", 0, 0, 0.4059], ["Ni", "1d", 0.5, 0.5, 0.5], ["Ir", "2h", 0.5, 0.5, 0.1016], ["Ir", "2h", 0.5, 0.5, 0.3047]], "relaxed_in": "r²SCAN", "starting_structure": "a calculated one from the Alexandria database"}, "values": {"sites": {"Ir1": {"isomer_shift_mm_per_s": 1.05, "quadrupole_splitting_mm_per_s": 0.14, "contact_hyperfine_field_T": null}, "Ir2": {"isomer_shift_mm_per_s": 1.03, "quadrupole_splitting_mm_per_s": 0.14, "contact_hyperfine_field_T": null}}, "mean_isomer_shift_mm_per_s": 1.04}, "ground_state": {"method": "r²SCAN", "program": "dft", "energy_above_hull_meV_per_atom": 55, "magnetic_order": "ferromagnetic", "kind_of_order_is_decided_in_this_method": false}, "notes_on_the_results": {"notes": ["The parameters are for atoms at rest. Velocities are for the γ ray of 73 keV. The splitting has the sign of eQVzz, for the ground level's tabulated quadrupole moment Q of +751 mb (Stone, IAEA, INDC(NDS)-0833, 2021). A site's number counts its element's sites in the structure's order.", "At Ir1, a coarser mesh of k-points changes the quadrupole splitting by 0.08 mm/s.", "So its gradient, in 10²¹ V/m², isn't given as a value: Vzz = +0.89 along c and η = 0.", "At Ir1 the calculation gives a contact hyperfine field of zero.", "At Ir2, a coarser mesh of k-points changes the quadrupole splitting by 0.05 mm/s.", "So its gradient, in 10²¹ V/m², isn't given as a value: Vzz = +0.94 along c and η = 0.", "At Ir2 the calculation gives a contact hyperfine field of −3.0 T, counted as positive along the crystal's net spin moment.", "By Löwdin's projections in the DFT code, Ir1's d orbitals hold 7.86 electrons, and dxy + dx²−y² − (dxz + dyz)/2 − dz² is +0.01, with z along the axis of Vzz; Ir2's d orbitals hold 7.85 electrons, and dxy + dx²−y² − (dxz + dyz)/2 − dz² is +0.02, with z along the axis of Vzz. These counts move charge from anions to cations, so they compare only between sites with like neighbours, and to about 0.03 electron. A positive imbalance makes Vzz more positive, but uneven p orbitals, which aren't counted, often outweigh it.", "The isomer shift is against Ir metal, from the density at the nucleus by a straight line that is fitted to the measured shifts of 7 sites. So few sites make the known error itself unsure, and five of them are complex ions, which we calculated in salts of our own choice.", "The remaining notes are on the crystal's structure and ground state.", "The magnetic order is undecided, since the lowest states are too close to rank with confidence. DFT often gives a metal weak moments that the real one lacks, so this one's may not be real."]}, "run_times": {"this_property": ["r²SCAN single point with electric field gradients (10 atoms, 2,646 k-points, spin-polarised): 72 s on 16 vCPUs (Intel Xeon).", "r²SCAN single point with electric field gradients on a coarser k-mesh as a check (10 atoms, 1,296 k-points, spin-polarised): 4.8 min on 4 vCPUs (Intel Xeon).", "r²SCAN single point (10 atoms, 676 k-points, spin-polarised): 41 s on 16 vCPUs (AMD EPYC).", "Together these used 50 vCPU-minutes."]}}